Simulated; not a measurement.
{"formula": "TeO2", "space_group": "P2_12_12_1", "property": "quasiparticle band gap", "method": {"name": "G₀W₀ from r²SCAN, without phonons or spin–orbit coupling, but for the values that name the coupling", "program": "dft", "known_error": "In our tests on 25 oxides such as SnO₂, CaO and LaAlO₃, G₀W₀ from r²SCAN missed 12 measured band gaps by 0.4 eV on average, either way, and lay 0.3 above 13 edges of absorption."}, "notes": ["For the gap with spin–orbit coupling, each band edge is moved as the coupling moves it in r²SCAN.", "Excitons absorb light below this gap: by some tens of meV in a covalent semiconductor, by up to several tenths of an eV in an oxide, and by 1 to 4 eV where molecular ions or separate groups, such as NO₂⁻ or VO₄³⁻, hold them.", "The DFT code gives the quasiparticle levels, and our own scripts extrapolate them in plane waves and k-points and interpolate them onto a denser mesh of k-points.", "Coordinates of k are in the reciprocal axes of the conventional cell."], "structure": {"cell": {"a": 4.433, "b": 4.882, "c": 8.785}, "sites": [["Te", "4a", 0.1184, 0.0321, 0.3975], ["O", "4a", 0.1712, 0.2464, 0.2246], ["O", "4a", 0.2252, 0.3572, 0.5397]], "relaxed_in": "r²SCAN", "starting_structure": "a measured one from the Crystallography Open Database"}, "values": {"band_gap_eV": 4.81, "gap_type": "indirect", "valence_top_at": "Γ", "conduction_bottom_at": "near k = (0.37, 0.31, 0)", "least_direct_gap_eV": 5.0, "least_direct_gap_at": "near k = (0.35, 0.26, 0)", "numerical_error_eV": 0.07, "quasiparticle_weight_at_valence_top": 0.77, "quasiparticle_weight_at_conduction_bottom": 0.81, "gap_between_the_same_states_in_r²SCAN_eV": 3.49, "gap_between_the_same_states_with_bare_exchange_eV": 10.9, "band_gap_with_spin_orbit_eV": 4.68, "least_direct_gap_with_spin_orbit_eV": 4.87}, "measured": ["Measured on TeO2 (amorphous): optical gap 3.79 eV (UV optical absorption).", "Measured on TeO2 (P41212): optical gap 3.5 eV.", "Measured on TeO2 (alpha-TeO2 (paratellurite), P41212): smallest direct gap 3.79 eV (powder, diffuse reflectance spectroscopy)."], "ground_state": {"method": "r²SCAN", "program": "dft", "energy_above_hull_meV_per_atom": 0, "band_gap_eV": 3.49, "band_gap_with_spin_orbit_eV": 3.36, "magnetic_order": "none"}, "notes_on_the_results": {"notes": ["On 32 k-points, with the screening and the empty bands cut off at 100 eV, G₀W₀'s gap is an unconverged 4.50 eV. Extrapolating the mesh, from 18 and 32 points, changes that by +0.03 eV. Extrapolating the basis, by runs with harder PAW files and cutoffs of up to 260 eV on a coarser mesh, and by a remainder that is fitted to higher cutoffs in small cells, changes it by +0.28 eV. An edge lies between the mesh's points, where the correction is interpolated. The numerical error is about ±0.07 eV, mostly from the basis."]}, "run_times": {"this_property": ["G₀W₀@r²SCAN quasiparticle energies with their ground state, 5 runs (12 atoms): from 13 s (4 k-points, 488 bands, 100 eV screening cutoff) to 74 s (32 k-points, 488 bands, 100 eV screening cutoff) on 4 vCPUs, summing to 3.3 min.", "G₀W₀@r²SCAN quasiparticle energies with their ground state (12 atoms, 4 k-points, 1,866 bands, 260 eV screening cutoff): 38 s on 16 vCPUs (AMD EPYC).", "r²SCAN single point with band energies, 2 runs (12 atoms, 48 k-points): 7 s (bands at 4 k-points) and 10 s (bands at 12 k-points) on 4 vCPUs (AMD EPYC).", "r²SCAN+SOC single point with band energies (12 atoms, 48 k-points, with a search for the band edges over many further k-points): 13 s on 16 vCPUs (AMD EPYC).", "Together these used 28 vCPU-minutes."]}}